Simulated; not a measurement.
{"formula": "Yb2CdO2(SO4)", "space_group": "P-1", "property": "Bader charges", "method": {"name": "r²SCAN, with Bader's analysis of the density", "program": "our DFT code", "known_error": "In our tests on over 100 crystals, our DFT code's and VASP's mean charges of an element differed by 0.01 e in the median, and by about 0.3 e at most, in perchlorates, where our DFT code's match a calculation with all the electrons."}, "notes": ["Sites are numbered by element in the order of the structure's list, and are given only where an element's atoms differ by 0.05 e or more.", "A Bader charge is not an oxidation state: in a salt it's usually smaller, and in an alloy it also counts how the atoms share the space.", "Our own script averages the atoms' charges, and gives any maximum of the density on a bond between two like atoms of a non-metal or metalloid to those atoms.", "Electrons between the atoms, as in an electride, count as an atom's unless the density has a maximum there.", "The values leave out spin–orbit coupling.", "The remaining notes are on the crystal's structure and ground state.", "r²SCAN binds trivalent Yb too weakly, by about 0.6 eV for each Yb atom beyond its usual error, and divalent YbCl₂ by 0.4, in our tests against measurement. It also puts Yb's filled 4f levels too high, which narrows the gap of a compound of divalent Yb or closes it.", "r²SCAN can give a metal moments that are too large, or that the real one lacks, and can choose the wrong order."], "caution": "The crystal's structure or ground state is in some doubt; see the notes after the results.", "structure": {"cell": {"a": 6.77, "b": 6.608, "c": 7.735, "alpha": 106.41, "beta": 116.66, "gamma": 90.99}, "sites": [["Yb", "2i", 0.1487, 0.2974, 0.0399], ["Yb", "2i", 0.3602, 0.7553, 0.5056], ["Cd", "2i", 0.4299, 0.7523, 0.0382], ["S", "2i", 0.1321, 0.2089, 0.4143], ["O", "2i", 0.012, 0.914, 0.8037], ["O", "2i", 0.0036, 0.2713, 0.5229], ["O", "2i", 0.1939, 0.6548, 0.1613], ["O", "2i", 0.2628, 0.3971, 0.4183], ["O", "2i", 0.3103, 0.0932, 0.5187], ["O", "2i", 0.4451, 0.1287, 0.1626]], "relaxed_in": "r²SCAN", "starting_structure": "a calculated one from the Open Quantum Materials Database"}, "values": {"mean_charges_e": {"Yb": 1.9, "Cd": 0.67, "S": 4.11, "O": -1.43}, "charges_of_unlike_sites_e": {"Yb1": 1.86, "Yb2": 1.94, "O1": -1.45, "O2": -1.44, "O3": -1.4, "O4": -1.47, "O5": -1.46, "O6": -1.34}, "mean_basin_volumes_Å3": {"Yb": 14.2, "Cd": 25.0, "S": 3.4, "O": 14.9}}, "ground_state": {"method": "r²SCAN", "program": "our DFT code", "energy_above_hull_meV_per_atom": 215, "magnetic_order": "ferromagnetic", "kind_of_order_is_decided_in_this_method": false}, "notes_on_the_results": {"notes": ["The remaining notes are on the crystal's structure and ground state.", "The crystal's relaxation moved far from the starting structure.", "The magnetic order is undecided, since the lowest states are too close to rank with confidence.", "With an open 4f shell on Yb, the crystal may really have a gap: in our tests r²SCAN left none in NaYbS₂, to which HSE06 gave 2.2 eV."]}, "run_times": {"this_property": ["Our DFT code, r²SCAN single point with Bader charges (20 atoms, 336 k-points, spin-polarised): 14 min on 16 vCPUs (Intel Xeon)."]}}